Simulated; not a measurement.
{"formula": "Ba5ScSe6", "space_group": "C2/m", "property": "electric field gradients and quadrupole couplings", "method": {"name": "r²SCAN+rVV10", "program": "dft", "known_error": "In our tests on 74 crystals, 83 quadrupole couplings of various elements lay typically 10% from the measured ones, and within 25% four times in five, though small ones can be far off."}, "notes": ["The gradients are for atoms at rest. Vzz is the tensor's principal value of largest size. A coupling is the size of eQVzz/h, for the isotope's tabulated quadrupole moment Q (Stone, IAEA, INDC(NDS)-0833, 2021). A site's number counts its element's sites in the structure's order."], "caution": "Some of these results are doubtful; see the notes after them.", "values": {"sites": {"Ba1": {"Vzz_1e21_V_per_m2": 11.1, "asymmetry": 0.87, "isotope": "137Ba", "quadrupole_coupling_size_MHz": 63.6, "highest_NQR_line_MHz": 35.6}, "Ba2": {"Vzz_1e21_V_per_m2": -6.22, "asymmetry": 0.28, "isotope": "137Ba", "quadrupole_coupling_size_MHz": 35.5, "highest_NQR_line_MHz": 18.0}, "Ba3": {"Vzz_1e21_V_per_m2": 4.44, "asymmetry": 0.1, "isotope": "137Ba", "quadrupole_coupling_size_MHz": 25.4, "highest_NQR_line_MHz": 12.7}, "Sc": {"Vzz_1e21_V_per_m2": 0.34, "asymmetry": 0.77, "Vzz_axis": "along c", "isotope": "45Sc", "quadrupole_coupling_size_MHz": 1.79, "highest_NQR_line_MHz": 0.36}, "Se1": {"Vzz_1e21_V_per_m2": 8.07, "asymmetry": 0.29}, "Se2": {"Vzz_1e21_V_per_m2": 7.88, "asymmetry": 0.15}}}, "structure": {"cell": {"a": 7.846, "b": 13.549, "c": 7.807, "beta": 109.67}, "sites": [["Ba", "2a", 0, 0, 0], ["Ba", "4g", 0, 0.3277, 0], ["Ba", "4h", 0, 0.1653, 0.5], ["Sc", "2d", 0, 0.5, 0.5], ["Se", "4i", 0.2802, 0, 0.7314], ["Se", "8j", 0.2249, 0.3503, 0.7268]], "relaxed_in": "r²SCAN+rVV10", "starting_structure": "a calculated one from the Alexandria database"}, "ground_state": {"method": "r²SCAN+rVV10", "program": "dft", "energy_above_hull_meV_per_atom": 88, "magnetic_order": "none"}, "notes_on_the_results": {"notes": ["At Sc, a coarser mesh of k-points changes the gradient by 7%.", "At Ba1, Ba2, Ba3, Se1 and Se2, a coarser mesh of k-points may change the gradient by up to a quarter, or by 0.04 × 10²¹ V/m² where it is small.", "Where the asymmetry is near 1, Vzz's sign and axis say little.", "The remaining notes are on the crystal's structure and ground state.", "The ground state's Fermi level lies about 0.5 eV above a gap of about 2.0 eV, with 1 electron between them for every 12 atoms."]}, "run_times": {"this_property": ["r²SCAN+rVV10 single point with electric field gradients, 2 runs (12 atoms): 34 s (294 k-points) and 42 s (8×8×8 k-mesh) on 16 vCPUs (Intel Xeon)."]}}